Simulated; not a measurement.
{"formula": "NiPO4", "space_group": "Pnma", "property": "lattice thermal conductivity", "of": {"temperature_K": 600}, "method": {"name": "the phonons' Boltzmann equation with three-phonon, four-phonon and isotope scattering but none by electrons or spins, and wave-like tunnelling between branches, on forces from r²SCAN+U", "program": "The DFT code, phono3py 4.13 and FourPhonon 1.3, with our own scripts for the force constants", "known_error": "In our test on six metals, against the lattice's part in published calculations that have the electrons' scattering, three came within 15% and three were about 2 to 4 times too high, and four carbides and nitrides that we checked for their high values were 4 to 9 times too high."}, "notes": ["The crystal is taken as perfectly ordered, and any mixing of its elements on one kind of site, as in a solid solution, would usually lower the conductivity, and greatly if their masses differ widely.", "The conductivity is a mean over directions, for the perfect lattice as it is at 0 K, whether or not that survives to this temperature.", "The force constants were fitted to the forces in 58 randomly displaced supercells, without the long-range forces of Born charges, which need a gap.", "The forces are those of the ferromagnetic state that was calculated, at 0 K. Heat that the spins carry is left out, and so is their scattering of phonons. That scattering would lower the lattice's part, above all where the spins are disordered.", "The strongest bonds set the cubic forces' share, which says little of a loosely held atom.", "The carriers' medians are weighted by the heat that each mode carries, and that of the free path needn't be the product of the other two. These medians follow whichever modes still carry the heat, so more scattering can raise them.", "Branches are counted from the lowest at each wavevector.", "The phonons' mesh has 315 wavevectors, and a listed mode's share of the heat is that of all its equivalent wavevectors together. The modes nearest Γ also stand for the longer waves that the mesh misses, so their shares, and those of the lowest frequencies, depend on the mesh.", "Tunnelling between branches is in the conductivity, and is left out of the shares of the heat and of the medians.", "An element's sites are numbered in the order in which the structure lists them.", "The heat capacity and the diffusivity too are the vibrations' alone.", "The supercells' electrons are smeared by 0.2 eV, which weakens any anomaly that comes from the Fermi surface.", "Wavevectors q are in the reciprocal axes of the conventional cell.", "The remaining notes are on the crystal's structure and ground state.", "r²SCAN+U can choose the wrong magnetic order, or give one to a crystal that really has none."], "caution": "Some of these results are doubtful; see the notes after them.", "structure": {"cell": {"a": 9.573, "b": 5.632, "c": 4.675}, "sites": [["Ni", "4c", 0.2274, 0.25, 0.0652], ["P", "4c", 0.4102, 0.25, 0.6137], ["O", "4c", 0.0664, 0.25, 0.8273], ["O", "4c", 0.3902, 0.25, 0.2915], ["O", "8d", 0.1639, 0.5389, 0.2701]], "relaxed_in": "r²SCAN+U (U = 2.4 eV on Ni)", "starting_structure": "a calculated one from the Alexandria database"}, "values": {"conductivity_W_per_m_K": 3.6, "conductivity_by_axis_W_per_m_K": {"a": 3.4, "b": 3.7, "c": 3.7}, "isotopically_pure_conductivity_W_per_m_K": 3.6, "conductivity_in_100_nm_grains_W_per_m_K": 2.9, "conductivity_by_axis_within_one_100_nm_grain_W_per_m_K": {"a": 2.7, "b": 3.0, "c": 2.9}, "frequency_below_which_heat_is_carried_in_100_nm_grains_cm-1": {"50%": 89, "90%": 222}, "percent_of_heat_by_the_lowest_three_branches_in_100_nm_grains": 65, "lattice_thermal_diffusivity_mm2_per_s": 1.0, "isochoric_heat_capacity_MJ_per_m3_K": 3.46, "heat_carriers": {"median_free_path_nm": 14, "median_speed_km_per_s": 3.5, "median_lifetime_ps": 3.8, "percent_of_heat_capacity_that_carries_half_the_heat": 0.67}, "frequency_below_which_heat_is_carried_cm-1": {"50%": 71, "90%": 188}, "percent_of_heat_by_frequency_cm-1": {"0 to 50": 31, "50 to 100": 37, "100 to 150": 18, "150 to 200": 5, "200 to 250": 3, "250 to 300": 2, "over 300": 4}, "percent_of_heat_by_branch": {"1": 22, "2": 29, "3": 21, "4": 6, "5": 5, "6": 2, "7 to 72": 15}, "modes_that_carry_the_most_heat": [{"branch": 3, "at": "q = (0, 0, 1/9)", "equivalent_wavevectors": 2, "frequency_cm-1": 47, "speed_km_per_s": 5.8, "lifetime_ps": 14, "percent_of_heat": 3.0}, {"branch": 2, "at": "q = (0, 0, 1/9)", "equivalent_wavevectors": 2, "frequency_cm-1": 31, "speed_km_per_s": 3.9, "lifetime_ps": 30, "percent_of_heat": 2.9}, {"branch": 3, "at": "q = (0, 1/7, 0)", "equivalent_wavevectors": 2, "frequency_cm-1": 52, "speed_km_per_s": 5.8, "lifetime_ps": 11, "percent_of_heat": 2.7}, {"branch": 2, "at": "q = (1/5, 1/7, 1/9)", "equivalent_wavevectors": 8, "frequency_cm-1": 56, "speed_km_per_s": 4.0, "lifetime_ps": 8.2, "percent_of_heat": 2.5}, {"branch": 2, "at": "q = (1/5, 0, 1/9)", "equivalent_wavevectors": 4, "frequency_cm-1": 38, "speed_km_per_s": 3.7, "lifetime_ps": 18, "percent_of_heat": 2.5}, {"branch": 2, "at": "q = (1/5, 0, 0)", "equivalent_wavevectors": 2, "frequency_cm-1": 27, "speed_km_per_s": 3.8, "lifetime_ps": 31, "percent_of_heat": 2.4}, {"branch": 2, "at": "q = (0, 1/7, 0)", "equivalent_wavevectors": 2, "frequency_cm-1": 32, "speed_km_per_s": 3.8, "lifetime_ps": 24, "percent_of_heat": 2.4}, {"branch": 3, "at": "q = (1/5, 0, 0)", "equivalent_wavevectors": 2, "frequency_cm-1": 39, "speed_km_per_s": 5.1, "lifetime_ps": 16, "percent_of_heat": 2.3}], "heat_capacity_weighted_anharmonic_linewidth_percent_of_frequency": 4.1, "cubic_forces_at_classical_thermal_displacements_percent_of_harmonic": 21, "four_phonon_percent_of_heat_carrying_phonons_scattering": 10, "tunnelling_percent_of_conductivity": 14}, "ground_state": {"method": "r²SCAN+U", "program": "dft", "energy_above_hull_meV_per_atom": 149, "magnetic_order": "ferromagnetic"}, "notes_on_the_results": {"notes": ["In r²SCAN+U the crystal has no gap, or one of under 0.1 eV. Heat that electrons carry, which is most of a good metal's, is left out, and so is their scattering of phonons. In our test, InAs, InSb and black phosphorus, whose calculated gaps are under 0.1 eV, came within 13% of their measured conductivities. Cu, TiC and θ-TaN came within 15% of the lattice's part in published calculations that have that scattering, but W was 4 times as high. Al was about 2 to 3.5 times as high as published even without it. TiN, HfN, TaC and NbC, which were checked for their high values, were 4 to 9 times as high as published lattice parts.", "The conductivity would be 10% higher without four-phonon scattering, and unchanged in the relaxation-time approximation.", "Our own correction for the longest sound waves, which phono3py's mesh samples poorly, gives 14% of the conductivity.", "The grains' walls are taken to scatter every phonon. The conductivity in grains includes 0.49 W/(m K) of tunnelling, which was calculated again with the walls' scattering added to the modes' widths. The values by axis within one grain include tunnelling.", "Tunnelling isn't calculated again for the mean values without four-phonon scattering and with one isotope of each element, but is held at 0.49 W/(m K).", "By the fitted force constants, the lowest optical mode at Γ is 81 cm⁻¹, moving the atoms mostly along c, with 42% of its kinetic energy on O (28% on O3 and 12% on O2), 38% on Ni and 20% on P; and the lowest mode of the waves that double the cell, at q = (1/2, 0, 0), is 54 cm⁻¹, moving the atoms mostly along c, with 42% of its kinetic energy on O (24% on O3 and 11% on O2), 38% on Ni and 21% on P. A mode can be low because its atoms are heavy, so these shares needn't show which atom is held most loosely.", "At 600 K its phonons are strongly damped. Heat then also shifts their frequencies, which is left out, and can change the value by a third or more.", "A separate calculation of its harmonic spectrum, by frozen waves, found no imaginary mode at its own wavevectors.", "The remaining notes are on the crystal's structure and ground state.", "Another structure of this formula, one from the Materials Project in space group P2_1/m, lies 25 meV per atom below the crystal.", "The crystal comes out as a metal with its U, which suits insulators: a U favours moments, and an order of charges or orbitals that would open a gap can be missed."]}, "run_times": {"this_property": ["Drawing of randomly displaced supercells: 3 s on 4 vCPUs (AMD EPYC).", "r²SCAN+U single point, 62 runs (spin-polarised): from 93 s (72 atoms, 36 k-points) to 11 min (120 atoms, 48 k-points) on 16 vCPUs, summing to 2.9 h.", "phono3py and FourPhonon, phonon Boltzmann transport with three-phonon scattering and randomly sampled four-phonon processes, after a fit of force constants to given forces (24 atoms, 315 three-phonon q-points): 4.4 min on 16 vCPUs (AMD EPYC).", "Together these used 48 vCPU-hours."]}}